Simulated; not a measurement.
{"formula": "Hf6CoBi2", "space_group": "P-62m", "property": "optical response and colour of a metal", "method": {"name": "r²SCAN", "program": "dft", "known_error": "In our tests on 21 metals, its reflectance near 633 nm missed the measured one by 4 percentage points in the median, but by 19 to 28 in copper, TiN and AuAl₂, and in an earlier test by 38 in VN."}, "notes": ["The spectrum is that of independent particles, without local fields or spin–orbit coupling. The free electrons' damping isn't calculated, but taken as 0.1 eV. The transitions between bands are smeared by 0.1 eV, and their lifetimes, which would smooth peaks and dips, are left out.", "A reflectance is a flat surface's at normal incidence, and the colour is that of its mirror reflection in daylight. They and ε are means over polarisations. The film is free-standing and has that mean ε, and the sunlight is AM1.5G. The sphere is far smaller than the wavelength, and a value for a range is a mean over photon energy. The dip is the lowest clear local minimum from 390 to 750 nm, and its place is only rough.", "The lowest plasmon is taken as the first energy at which ε₁ rises through zero with an ε₂ under 2, or under 5 if that zero is sharp. The strongest peak of energy loss can lie far higher. Over 8 eV ε₁ often grazes zero, so the plasmon can be many eV wide, and another zero could have counted. Its energy hasn't been tested against measurement."], "values": {"unscreened_plasma_energy_of_free_electrons_eV": 3.27, "least_unscreened_plasma_energy_over_polarisations_eV": 1.69, "polarisation_of_plasmon_and_onset": "along c", "lowest_plasmon_eV": 18.02, "interband_onset_eV": null, "reflectance_percent": {"450 nm": 47, "550 nm": 49, "633 nm": 52, "650 nm": 54}, "permittivity_at_633_nm": {"ε1": 1.6, "ε2": 20}, "dip_in_reflectance": {"wavelength_nm": 390, "reflectance_percent": 43}, "interband_ε2": {"0.5 eV": 37, "0.75 eV": 31, "1 eV": 26, "1.25 eV": 28, "1.5 eV": 27, "2 eV": 19, "3 eV": 14, "5 eV": 12}, "colour_CIELAB": {"L*": 76, "a*": 1, "b*": 2, "C*": 3}, "sunlight_absorbed_by_an_opaque_piece_percent": 46, "daylight_through_a_10_nm_film_percent": 25, "width_of_hyperbolic_range_eV": 0.0, "absorption_of_a_small_sphere_in_water_um2_per_um3": {"400 to 700 nm": 14, "700 to 1350 nm": 4.6}, "mean_interband_ε2_from_800_to_2500_nm": 30}, "structure": {"cell": {"a": 7.805, "c": 3.621}, "sites": [["Hf", "3f", 0.3886, 0, 0], ["Hf", "3g", 0.7661, 0, 0.5], ["Co", "1a", 0, 0, 0], ["Bi", "2d", "1/3", "2/3", 0.5]], "relaxed_in": "r²SCAN", "starting_structure": "a calculated one from the Materials Project"}, "ground_state": {"method": "r²SCAN", "program": "dft", "energy_above_hull_meV_per_atom": 0, "magnetic_order": "none"}, "notes_on_the_results": {"notes": ["The free electrons' plasma energy is 3.27 eV (1.7 across c and 5.1 along c). The plasmon is given for light polarised along c, where the crystal conducts best. That polarisation's ε₁ first rises through zero at 0.98 eV, but with an ε₂ of 17 that is too damped to count as a plasmon. The lowest zero that is sharp, or has little loss, is the plasmon at 18.02 eV.", "Up to 8 eV, the mean ε₂ of the transitions between bands has a local peak of 42 at 0.6 eV. For light polarised along c, the ε₂ of the transitions between bands is already over 1 at 0.3 eV, the lowest energy that is looked at, so no onset is given. A clear window, in which it stays under 1 just above the plasmon, is looked for only where the plasmon lies under 5 eV.", "At 633 nm, by axis, ε is 3.2 + 19i across c and −1.7 + 23i along c. Depending on the polarisation, it reflects 50% across c and 57% along c, a contrast of 7 points.", "The absorption of a small sphere of it in water has no strong, clear peak between 0.5 and 5 eV, but rises to 44 μm² per μm³ by 5 eV. The sphere's plasmon needs ε₁ near −3.5 and a small ε₂.", "From 1.87 eV to 2.73 eV, ε₁ is negative for one polarisation and positive for another, and that is the widest of several such stretches. But to count as hyperbolic it has to be larger in size than ε₂ in both, and no such range is 0.05 eV wide. Within that stretch it comes nearest at 2.24 eV, where ε is 6.6 + 17i across c and −2.9 + 18i along c."]}, "run_times": {"this_property": ["r²SCAN single point with independent-particle optics (9 atoms, 432 k-points, 90 empty bands): 39 min on 4 vCPUs (AMD EPYC)."]}}